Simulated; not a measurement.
{"formula": "MgPd6Au2", "space_group": "C2/m", "property": "orbital make-up of the electronic states", "method": {"name": "r²SCAN, with Löwdin's projections of the states", "program": "our DFT code", "known_error": "In our tests on 61 crystals, our DFT code and VASP agreed within 0.05 eV on a centre and 1 point on a share nine times in ten, but another choice of orbitals often changes a share by 10 to 60% of itself, and typically moves a centre by 0.1 eV, or by 0.3 for an early metal's d and 0.7 for a metal's p."}, "notes": ["Our DFT code projects the states on free atoms' orbitals, made orthogonal by Löwdin's method, and our own script averages over energy, so counts and shares are approximate.", "A shell's centre is the mean energy of the middle 80% of its filled states, over all its element's atoms, and its marks are the means around their 10% and 90% points. Its count includes its share of the bonds, so a formally empty shell has one too.", "Energies are from the Fermi level, and states are counted down to −12 eV. A shell may have gaps between its marks, so its centre is a mean and needn't be a level. Weight in a distant band can pull a mark far out, and the centre too.", "Densities of states are of both spins, and are converged to about 5%, except beside narrow peaks and in dips. Those at the Fermi level are averaged over about 0.1 eV, so beside a steep edge they take in its tail.", "The rest of the states lies in shells that aren't named, such as most elements' outer s, or in no orbital, as between the atoms. Most metals' empty p shells aren't projected on, so their neighbours' counts and shares take in part of that weight.", "These states are calculated without spin–orbit coupling, which would split Au 5d."], "caution": "The crystal's structure or ground state is in some doubt; see the notes after the results.", "values": {"filled_shells": {"Pd 4d": {"electrons_per_atom": 9.4, "centre_eV": -2.26, "lower_mark_eV": -4.6, "upper_mark_eV": -0.5}, "Au 5d": {"electrons_per_atom": 9.7, "centre_eV": -4.16, "lower_mark_eV": -5.3, "upper_mark_eV": -1.4}}, "states_at_the_fermi_level_per_eV_per_atom": 0.83, "mean_states_per_eV_per_atom_in_ranges_from_the_fermi_level": {"−1.5 to 0 eV": 1.62, "−0.3 to 0 eV": 1.16, "0 to 0.3 eV": 0.48, "0 to 1.5 eV": 0.31}, "shares_at_the_fermi_level_percent": {"Pd 4d": 83, "Au 5d": 6, "the rest": 11}, "states_at_the_fermi_level_per_eV_per_atom_of_its_element": {"Pd 4d": 1.03, "Au 5d": 0.22}}, "structure": {"cell": {"a": 8.826, "b": 3.974, "c": 8.381, "beta": 107.47}, "sites": [["Mg", "2a", 0, 0, 0], ["Pd", "4i", -0.0001, 0, 0.3327], ["Pd", "4i", 0.3344, 0, 0.1107], ["Pd", "4i", 0.3347, 0, 0.4448], ["Au", "4i", 0.3323, 0, 0.7772]], "relaxed_in": "r²SCAN", "starting_structure": "a calculated one from the Alexandria database"}, "ground_state": {"method": "r²SCAN", "program": "our DFT code", "energy_above_hull_meV_per_atom": 8, "magnetic_order": "none"}, "notes_on_the_results": {"notes": ["Within 1.5 eV of the Fermi level the density of states, per eV and atom and averaged over about 0.1 eV, is highest (1.91) at −0.50 eV. Within 1.5 eV of the Fermi level it is lowest (0.23) at +0.60 eV.", "The remaining notes are on the crystal's structure and ground state.", "The crystal lies 8 meV per atom above another structure of this formula, one from Alexandria in space group P4_2/mnm."]}, "run_times": {"this_property": ["Our DFT code, r²SCAN single point with density of states (9 atoms, 500 k-points, 2,916-point k-mesh for the density of states): 45 s on 16 vCPUs (AMD EPYC)."]}}